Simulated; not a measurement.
{"conductor": "RuAl (CsCl type)", "grain_boundary": "asymmetric 52.2° boundary (3 -4 0)/(2 -11 10) (Σ75)", "guest": "C", "series": ["One C atom in each repeat of the asymmetric 52.2° boundary (3 -4 0)/(2 -11 10) (Σ75) of RuAl (CsCl type)"], "method_of_the_energies": "Plane-wave PAW DFT in our DFT code, at 0 K, without vibrations or spin–orbit coupling. The periodic cell has 312 atoms, and two boundaries about 16 Å apart, which an inversion makes alike. r²SCAN relaxed its atoms (to 0.015 eV/Å, on a coarser mesh, and without the program's test for saddles) and its third vector. The energies are single points on a mesh of 16 k-points in the whole zone, in a single layer along the normal, with a Gaussian smearing of 0.15 eV extrapolated to none, and with the search for lower electronic states on. Those in PBEsol and RPBE are on r²SCAN's structures, scaled evenly to each method's own bulk volume. The plane waves fade out smoothly around 540 eV in r²SCAN, 510 eV in PBEsol and 510 eV in RPBE. The segregation energy is the cost of moving the guest to the boundary from the perfect crystal, so a negative one favours the boundary. In the perfect crystal the guest is taken as an added atom, and has the lowest of 2 forms that r²SCAN relaxed, in holes that a learned potential proposed. That cell is fixed, and has 144 sites and 70 k-points. Any of the host's formula units that are gained or lost count at the bulk's energy. The clean boundary has the same cutoffs and k-points.", "method_of_the_resistance": "Landauer transmission at zero bias between two semi-infinite perfect crystals, from plane-wave PAW DFT in our DFT code, in r²SCAN, PBEsol and LAK (the meta-GGA of Lebeda, Aschebrock and Kümmel), all on one structure. The junction's potential comes from a slab of 459 atoms, with about 15 Å or more of each crystal, k-points that span 38 Å or more, a Gaussian smearing of 0.1 eV and no search for lower electronic states. Each crystal's potential comes from a bulk run of its own. The plane waves fade out smoothly around 540 eV in r²SCAN, 510 eV in PBEsol and 570 eV in LAK. The conductance per area, G, is averaged over the electrons' energies at 300 K, with the atoms at rest, and is summed over 50 inequivalent k-points in r²SCAN, on a fixed mesh of 12×8. With G₁ and G₂ the perfect crystals' ballistic conductances, the specific resistance is 1/G − (1/G₁ + 1/G₂)/2, a formula that takes the arriving electrons' directions to be randomised. 1 fΩ m² is 10⁻¹⁵ Ω m². The junction is one boundary of the periodic cell, cut midway to the next on each side, and not relaxed again. The program's second, refined self-consistent run was left out.", "structure_found_by": "The clean boundary is the lowest that r²SCAN relaxed after a search on learned potentials. The learned potential PET-MAD relaxed one C atom in each of 222 of the boundary's holes, which gave 125 unlike sites that lie within 4 Å of its plane and beside a disturbed atom. This series takes that potential's three lowest, and others spread evenly over its ranks. This one was number 113 from the lowest, and r²SCAN relaxed it, with no annealing. The guests repeat with the cell.", "tests": "For three lone O and C atoms at such boundaries in Ru and Cu, finer meshes at the boundary changed the segregation energy by at most 0.025 eV (2.5%). A finer sum over k-points, with 15 Å of each crystal in place of 11, changed the added resistance by at most 3% of itself. Thicker grains weren't tested with a guest. Without one, grains about 1.7 times as thick changed the resistance by 7% in MoSi2, by 4% in Cu and by under 2% in seven other conductors. On 15 ordered grain boundaries in 11 conductors, 25 Å of each crystal in the slab changed the resistance by at most 0.5%. As a second code, SIESTA with TBtrans repeated 21 of our smaller general boundaries and faults in PBEsol, on the same structures and by the same formula. Of those, 9 had guests, and all were drawn at random. Our DFT code's whole resistance differed from SIESTA's by a median 0.9%, and by at most 19%.", "lab_check": "We found no usable measurement of what a known amount of an impurity adds to a boundary's resistance. On elemental metals' clean boundaries this method missed its lab check, as in earlier studies, since real polycrystals resisted up to several times as much. These energies haven't been compared with measurements.", "geometry": {"chosen": "At random, from the boundaries with unlike planes on the two sides that fit a small periodic cell, are turned by over 15° and lie over 10° from a symmetric one, leaving out those near Σ3 to Σ11. It stands for a general boundary, but isn't a draw from a real film's.", "lower grain": {"plane": "(3 -4 0)", "along_x": "[0 0 -1]"}, "upper grain": {"plane": "(2 -11 10)", "along_x": "[-1 -2 -2]"}, "disorientation_deg": 52.2, "that_smallest_equivalent_rotation's_axis_from_the_boundary's_normal_deg": 90, "sigma": 75, "largest_strain_of_either_grain_in_the_plane_percent": 0.0, "r²SCAN_lattice_constants_A": [2.983, 2.983, 2.983]}, "guests_per_nm2": 0.75, "segregation_energy_eV": {"r²SCAN": 1.15, "PBEsol": 1.22, "RPBE": 1.07}, "resistance": {"r²SCAN": {"specific_resistance_fOhm_m2": 1.58, "conductance_per_fOhm_m2": 0.4315, "perfect_crystal's_ballistic_conductance_per_fOhm_m2": {"lower grain": 1.36, "upper grain": 1.36}, "percent_of_channels_reflected": {"lower grain": 68.2, "upper grain": 68.3}, "percent_that_must_reflect_for_want_of_a_channel_at_the_same_wavevector_of_this_cell": {"lower grain": 4.0, "upper grain": 4.0}, "change_in_the_resistance_on_every_other_k_point_percent": -0.5}, "PBEsol": {"specific_resistance_fOhm_m2": 1.49, "conductance_per_fOhm_m2": 0.4493, "perfect_crystal's_ballistic_conductance_per_fOhm_m2": {"lower grain": 1.36, "upper grain": 1.37}, "percent_of_channels_reflected": {"lower grain": 67.0, "upper grain": 67.1}, "percent_that_must_reflect_for_want_of_a_channel_at_the_same_wavevector_of_this_cell": {"lower grain": 4.0, "upper grain": 4.0}, "change_in_the_resistance_on_every_other_k_point_percent": -0.4}, "LAK": {"specific_resistance_fOhm_m2": 1.69, "conductance_per_fOhm_m2": 0.4123, "perfect_crystal's_ballistic_conductance_per_fOhm_m2": {"lower grain": 1.35, "upper grain": 1.36}, "percent_of_channels_reflected": {"lower grain": 69.5, "upper grain": 69.7}, "percent_that_must_reflect_for_want_of_a_channel_at_the_same_wavevector_of_this_cell": {"lower grain": 4.0, "upper grain": 4.0}, "change_in_the_resistance_on_every_other_k_point_percent": 0.4}}, "its_range_across_methods_as_percent_of_their_mean": 12.3, "resistivity_that_one_such_boundary_across_a_line_every_10_nm_would_add_uOhm_cm": {"r²SCAN": 15.8, "PBEsol": 14.9, "LAK": 16.9}, "the_clean_boundary": {"r²SCAN_energy_J_m2": 1.7, "specific_resistance_fOhm_m2": {"r²SCAN": 1.34, "PBEsol": 1.28, "LAK": 1.41}}, "added_resistance": {"fOhm_m2": {"r²SCAN": 0.242, "PBEsol": 0.214, "LAK": 0.275}, "as_percent_of_the_clean": {"r²SCAN": 18.1, "PBEsol": 16.7, "LAK": 19.5}, "agreement": "Every method has the resistance rise.", "fOhm_m2_on_every_other_k_point": {"r²SCAN": 0.244, "PBEsol": 0.215, "LAK": 0.281}}, "the_boundary": {"about": "In r²SCAN, against the perfect crystal with as many atoms. An atom is disturbed if its dozen or so nearest neighbours lie, as a root mean square, over 0.26 Å from their places on either side, where one of the wrong element counts as missing. Those counts, the distances and the holes are of the host's atoms alone. A guest's neighbours reach to 1.25 times its shortest bond to another element, allowing for the atoms' sizes.", "guests": [{"height_over_the_boundary's_plane_A": 2.9, "neighbours_A": [["Ru", 1.8], ["Ru", 1.82]], "Voronoi_volume_A3": 9.2}], "the_guest_in_the_bulk": {"sort": "an added atom", "neighbours_A": [["Al", 1.93], ["Al", 1.93], ["Ru", 2.02], ["Ru", 2.02], ["Ru", 2.02], ["Ru", 2.02]], "Voronoi_volume_A3": 7.9}, "farthest_that_a_host_atom_moved_A": 0.69, "with_the_guests": {"repeat's_area_A2": 133.5, "excess_volume_A3_per_A2": 0.4, "disturbed_atoms_per_nm2": 36.7, "thickness_of_their_layer_A": 6.1, "change_in_pairs_within_2.78_A_per_nm2": {"Al–Al": 9.0, "Al–Ru": -33.7, "Ru–Ru": 11.2}, "shortest_distances_A": {"Al–Al": {"here": 2.49, "in_the_bulk": 2.98}, "Al–Ru": {"here": 2.33, "in_the_bulk": 2.58}, "Ru–Ru": {"here": 2.33, "in_the_bulk": 2.98}}, "roomiest_hole's_distance_to_its_atoms_A": {"here": 2.22, "in_the_bulk": 1.67}}, "clean": {"repeat's_area_A2": 133.5, "excess_volume_A3_per_A2": 0.36, "disturbed_atoms_per_nm2": 35.2, "thickness_of_their_layer_A": 5.2, "change_in_pairs_within_2.78_A_per_nm2": {"Al–Al": 6.7, "Al–Ru": -33.0, "Ru–Ru": 10.5}, "shortest_distances_A": {"Al–Al": {"here": 2.46, "in_the_bulk": 2.98}, "Al–Ru": {"here": 2.38, "in_the_bulk": 2.58}, "Ru–Ru": {"here": 2.37, "in_the_bulk": 2.98}}, "roomiest_hole's_distance_to_its_atoms_A": {"here": 2.21, "in_the_bulk": 1.67}}}, "structure": {"repeat_in_the_plane_A": [[8.9491, 0.0, 0.0], [-2.983, 14.9152, 0.0]], "lower_crystal": {"fills_the_heights_below_A": -0.149, "vectors_A": [[-2.983, 0.0, 0.0], [0.0, -14.9152, 0.0], [0.0, -4.1763, 0.5966]], "atoms_A": [["Ru", 4.475, 7.458, 0.0], ["Al", 2.983, 9.546, -0.298]]}, "atoms_between_A": [["Ru", 4.477, 7.454, -0.007], ["Ru", -1.492, 7.458, 0.0], ["Ru", 1.49, 7.461, 0.007], ["Al", 5.972, 5.366, 0.272], ["Al", 2.974, 5.371, 0.283], ["Al", 0.004, 5.373, 0.284], ["Ru", 7.468, 3.288, 0.635], ["Ru", 1.487, 3.287, 0.636], ["Ru", 4.464, 3.293, 0.641], ["Al", -0.006, 1.197, 0.922], ["Al", 2.972, 1.202, 0.927], ["Al", 5.97, 1.206, 0.928], ["Ru", 1.49, 14.021, 1.16], ["Ru", -1.497, 14.018, 1.169], ["Ru", 4.469, 14.022, 1.175], ["Al", -0.005, 11.919, 1.405], ["Al", 3.0, 11.926, 1.448], ["Al", 5.949, 11.928, 1.453], ["Ru", 1.502, 9.841, 1.802], ["Ru", -1.495, 9.84, 1.809], ["Ru", 4.483, 9.841, 1.81], ["Al", 3.011, 7.753, 2.096], ["Al", 5.968, 7.753, 2.1], ["Al", 0.003, 7.757, 2.103], ["Ru", 4.494, 5.651, 2.359], ["Ru", 7.457, 5.656, 2.366], ["Ru", 1.497, 5.666, 2.373], ["Al", 5.979, 3.575, 2.74], ["Al", 2.958, 3.583, 2.748], ["Al", -0.003, 3.584, 2.75], ["Ru", 4.463, 1.507, 3.016], ["Ru", 1.467, 1.496, 3.019], ["Ru", 7.446, 1.49, 3.037], ["Al", -0.009, 14.332, 3.241], ["Al", 2.96, 14.326, 3.253], ["Al", 5.947, 14.313, 3.257], ["Ru", 1.456, 12.212, 3.475], ["Ru", -1.474, 12.211, 3.495], ["Ru", 4.47, 12.226, 3.556], ["Al", 0.018, 10.126, 3.91], ["Al", 3.008, 10.146, 3.919], ["Al", 5.967, 10.15, 3.932], ["Ru", 1.538, 8.067, 4.175], ["Ru", -1.485, 8.061, 4.19], ["Ru", 4.507, 8.066, 4.219], ["Al", 3.042, 5.957, 4.391], ["Al", -0.024, 5.966, 4.405], ["Al", 6.007, 5.954, 4.444], ["Ru", 4.468, 3.887, 4.818], ["Ru", 7.458, 3.867, 4.871], ["Ru", 1.461, 3.9, 4.883], ["Al", 2.955, 1.847, 5.107], ["Al", 5.932, 1.822, 5.144], ["Al", -0.044, 1.82, 5.157], ["Ru", -1.513, 14.651, 5.321], ["Ru", 1.436, 14.656, 5.349], ["Ru", 4.426, 14.608, 5.378], ["Al", 2.816, 12.547, 5.445], ["Al", 6.102, 12.525, 5.513], ["Al", -0.023, 12.518, 5.534], ["Ru", -1.444, 10.442, 6.019], ["Ru", 1.537, 10.446, 6.047], ["Ru", 4.484, 10.523, 6.115], ["Al", 0.075, 8.37, 6.212], ["Al", 3.049, 8.383, 6.322], ["Al", 6.015, 8.397, 6.324], ["Ru", 1.552, 6.232, 6.408], ["Ru", 4.544, 6.253, 6.518], ["Ru", 7.535, 6.251, 6.567], ["Al", 5.932, 4.181, 6.907], ["Al", 2.981, 4.177, 6.938], ["Al", -0.045, 4.152, 7.065], ["Al", 8.894, 0.044, 7.287], ["Ru", 1.403, 2.12, 7.317], ["Ru", 4.381, 2.185, 7.319], ["Al", 2.909, 0.122, 7.327], ["Ru", 4.374, 12.716, 7.37], ["Al", 5.868, 0.078, 7.374], ["Ru", 7.355, 2.134, 7.475], ["Ru", 1.436, 12.844, 7.65], ["Ru", -1.441, 12.901, 7.727], ["Al", 0.079, 10.769, 8.091], ["Al", 6.129, 10.673, 8.116], ["Al", 2.976, 10.712, 8.318], ["Al", 3.065, 6.497, 8.36], ["Al", 0.229, 6.573, 8.367], ["Al", 6.078, 6.659, 8.423], ["Ru", -1.252, 8.649, 8.441], ["Ru", 1.56, 8.634, 8.469], ["Ru", 4.565, 8.662, 8.568], ["Ru", 5.575, 13.069, 9.339], ["Ru", 3.073, 13.437, 9.47], ["Ru", 1.076, 0.154, 9.519], ["Ru", 5.004, 1.228, 9.589], ["Al", 2.603, 2.255, 9.598], ["Ru", 4.032, 4.327, 9.604], ["Ru", -0.002, 2.751, 9.611], ["Al", 0.444, 14.049, 9.629], ["Al", 7.462, 0.687, 9.706], ["Al", 6.44, 3.349, 9.872], ["Ru", 7.735, 5.566, 10.067], ["Al", 1.404, 4.837, 10.209], ["Ru", 2.723, 7.033, 10.599], ["Ru", 6.644, 8.366, 10.658], ["Ru", 5.538, 10.968, 10.671], ["Al", 0.244, 7.711, 10.702], ["Al", 5.172, 6.302, 10.713], ["Ru", 1.835, 9.803, 10.768], ["Al", -0.637, 10.33, 10.939], ["Al", 4.2, 8.926, 11.032], ["Ru", 0.926, 12.396, 11.302], ["Al", 3.315, 11.831, 11.373], ["Al", -1.462, 13.36, 11.46], ["Ru", 4.948, 13.906, 11.594], ["Ru", 2.962, 0.486, 11.647], ["Al", 2.419, 14.609, 11.694], ["Al", 0.435, 1.178, 11.818], ["Al", 4.442, 2.526, 11.855], ["Ru", 6.91, 1.784, 11.876], ["Ru", 1.953, 3.198, 11.98], ["C", -2.259, 11.37, 11.993], ["Al", -0.566, 3.881, 12.068], ["Ru", 5.89, 4.54, 12.251], ["Al", 3.357, 5.242, 12.383], ["Ru", 0.851, 5.977, 12.469], ["Al", 7.311, 6.677, 12.539], ["Ru", 4.8, 7.348, 12.86], ["Al", 2.293, 8.113, 12.869], ["Ru", -0.169, 8.791, 12.912], ["Al", 6.308, 9.396, 13.067], ["Ru", 3.866, 10.159, 13.151], ["Al", 1.412, 10.823, 13.271], ["Ru", -1.063, 11.575, 13.354], ["Ru", 2.894, 12.952, 13.558], ["Al", 5.324, 12.275, 13.563], ["Al", 0.448, 13.681, 13.571], ["Ru", -2.06, 14.346, 13.704], ["Al", 7.373, 0.148, 13.857], ["Ru", 4.887, 0.847, 13.882], ["Al", 2.398, 1.53, 13.972], ["Ru", -0.075, 2.242, 14.055], ["Al", 6.39, 2.905, 14.185], ["Ru", 3.893, 3.583, 14.231], ["Al", 1.409, 4.297, 14.351], ["Ru", 7.86, 5.004, 14.443], ["Al", 5.38, 5.633, 14.615], ["Ru", 2.868, 6.389, 14.7], ["Al", 0.382, 7.092, 14.808], ["Ru", 6.852, 7.753, 14.924], ["Al", 4.355, 8.505, 15.107], ["Ru", 1.877, 9.176, 15.134], ["Al", -0.598, 9.828, 15.281], ["Ru", 5.885, 10.552, 15.341], ["Al", 3.384, 11.255, 15.458], ["Ru", 0.882, 11.952, 15.512], ["Al", -1.603, 12.655, 15.665], ["Ru", 4.87, 13.364, 15.764], ["Al", 2.395, 14.045, 15.809]], "upper_crystal": {"fills_the_heights_above_A": 15.858, "vectors_A": [[-8.9491, 0.0, 0.0], [2.983, -14.9152, 0.0], [3.9774, 1.3921, 0.1989]], "atoms_A": [["Ru", 7.864, -1.566, 15.709], ["Al", 5.378, -0.87, 15.809]]}}, "run_times": ["relaxations of the guest in the boundary's holes, on the learned potential PET-MAD (312 atoms): 1,331 s on 32 vCPUs (AMD EPYC).", "r²SCAN relaxation of the boundary with its guest, in our DFT code (312 atoms): 159 s on 32 vCPUs (AMD EPYC).", "r²SCAN single points of the grains' perfect crystals, in our DFT code, 2 runs (2 atoms): 7 to 11 s each on one H200.", "r²SCAN relaxation of the clean boundary, in our DFT code (310 atoms): 16 s on one H200.", "relaxations of the guest in the perfect crystal's holes, on the learned potential PET-MAD (145 atoms): 98 s on 32 vCPUs (AMD EPYC).", "r²SCAN relaxation of the guest in the perfect crystal, in our DFT code, 2 runs (145 atoms): 13 to 14 s each on one H200.", "r²SCAN single point of the perfect supercell, in our DFT code, 2 runs (144 atoms): 10 to 57 s each on one H200.", "r²SCAN single point of the guest in the perfect crystal, in our DFT code (145 atoms): 65 s on one H200.", "PBEsol relaxation of the bulk, in our DFT code (2 atoms): 6 s on 16 vCPUs (AMD EPYC).", "PBEsol single point of the guest in the perfect crystal, in our DFT code (145 atoms): 35 s on one H200.", "PBEsol single point of the perfect supercell, in our DFT code (144 atoms): 30 s on one H200.", "RPBE relaxation of the bulk, in our DFT code (2 atoms): 6 s on 16 vCPUs (AMD EPYC).", "RPBE single point of the guest in the perfect crystal, in our DFT code (145 atoms): 37 s on one H200.", "RPBE single point of the perfect supercell, in our DFT code (144 atoms): 30 s on one H200.", "r²SCAN single point of the bicrystal with its guests, in our DFT code (312 atoms): 218 s on one H100.", "PBEsol single point of the bicrystal with its guests, in our DFT code (312 atoms): 70 s on one H100.", "PBEsol single points of the grains' perfect crystals, in our DFT code (2 atoms): 10 s on one H200.", "RPBE single point of the bicrystal with its guests, in our DFT code (312 atoms): 96 s on one H100.", "RPBE single points of the grains' perfect crystals, in our DFT code (2 atoms): 10 s on one H200.", "r²SCAN single point of the bicrystal, in our DFT code (310 atoms): 264 s on one H100.", "PBEsol single point of the bicrystal, in our DFT code (310 atoms): 63 s on one H200.", "RPBE single point of the bicrystal, in our DFT code (310 atoms): 69 s on one H200.", "r²SCAN transmission in our DFT code (459 atoms): 849 s on one H100.", "PBEsol transmission in our DFT code (459 atoms): 752 s on one H100.", "LAK transmission in our DFT code (459 atoms): 943 s on one H100.", "r²SCAN transmission in our DFT code (458 atoms): 410 s on one H200.", "PBEsol transmission in our DFT code (458 atoms): 364 s on one H200.", "LAK transmission in our DFT code (458 atoms): 441 s on one H200.", "r²SCAN relaxation of the boundary with its guests taken out again, in our DFT code (310 atoms): 33 s on one H100."]}